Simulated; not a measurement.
{"formula": "Ni2PdPt3", "space_group": "P4/mmm", "property": "electric field gradients and quadrupole couplings", "method": {"name": "r²SCAN", "program": "our DFT code", "known_error": "These runs use our DFT code's usual PAW data, as the ground state did."}, "notes": ["The gradients are for atoms at rest. Vzz is the tensor's principal value of largest size. A coupling is the size of eQVzz/h, for the isotope's tabulated quadrupole moment Q (Stone, IAEA, INDC(NDS)-0833, 2021). A site's number counts its element's sites in the structure's order.", "Spin–orbit coupling is left out, which can move the gradients at and beside Pt. In our tests it moved some heavy elements' by next to nothing, and Bi's in Bi₂Se₃ by over half.", "The gradients are those of the magnetic state, whose order, uneven filling of the orbitals or slight distortion can give a site a gradient or an asymmetry that the structure's symmetry forbids. Where it makes a site's atoms differ, the largest is given. An NQR line leaves out the hyperfine field of that order, which would split it.", "The remaining notes are on the crystal's structure and ground state.", "r²SCAN can give a metal moments that are too large, or that the real one lacks, and can choose the wrong order."], "caution": "Some of these results are doubtful; see the notes after them.", "values": {"sites": {"Ni": {"Vzz_1e21_V_per_m2": 3.16, "asymmetry": 0.0, "isotope": "61Ni", "quadrupole_coupling_size_MHz": 12.4, "highest_NQR_line_MHz": 6.19}, "Pd": {"Vzz_1e21_V_per_m2": 0.28, "asymmetry": 0.0, "isotope": "105Pd", "quadrupole_coupling_size_MHz": 4.46, "highest_NQR_line_MHz": 1.34}, "Pt1": {"Vzz_1e21_V_per_m2": 5.25, "asymmetry": 0.0, "Vzz_axis": "along c"}, "Pt2": {"Vzz_1e21_V_per_m2": 2.2, "asymmetry": 0.0, "Vzz_axis": "along c"}}}, "structure": {"cell": {"a": 2.734, "c": 11.075}, "sites": [["Ni", "2g", 0, 0, 0.3395], ["Pd", "1a", 0, 0, 0], ["Pt", "1d", 0.5, 0.5, 0.5], ["Pt", "2h", 0.5, 0.5, 0.184]], "relaxed_in": "r²SCAN", "starting_structure": "a calculated one from the Alexandria database"}, "ground_state": {"method": "r²SCAN", "program": "our DFT code", "energy_above_hull_meV_per_atom": 4, "magnetic_order": "ferromagnetic"}, "notes_on_the_results": {"notes": ["By Löwdin's projections in our DFT code, Pt1's d orbitals hold 9.04 electrons, and dxy + dx²−y² − (dxz + dyz)/2 − dz² is −0.10, with z along the axis of Vzz; Pt2's d orbitals hold 9.00 electrons, and dxy + dx²−y² − (dxz + dyz)/2 − dz² is −0.08, with z along the axis of Vzz. These counts move charge from anions to cations, so they compare only between sites with like neighbours, and to about 0.03 electron. A positive imbalance makes Vzz more positive, but uneven p orbitals, which aren't counted, often outweigh it.", "The gradient at Pd, Pt1 and Pt2 is what is left of large parts that cancel. In our repeats of gradients over 0.3 × 10²¹ V/m² that passed our other checks, our DFT code's and VASP's sizes differed by over a quarter at 3 of 36 sites of Pd.", "The gradient at Ni is less sure than the known error says. In our repeats of gradients over 0.3 × 10²¹ V/m² that passed our other checks, our DFT code's and VASP's sizes differed by over a quarter at 17 of 48 sites of Ni, against 4% of the sites of most other elements.", "At Ni and Pd, a coarser mesh of k-points may change the gradient by up to a quarter, or by 0.04 × 10²¹ V/m² where it is small.", "We haven't compared a gradient at Pt1 and Pt2 with measurement, so the known error doesn't cover it."]}, "run_times": {"this_property": ["Our DFT code, r²SCAN single point with electric field gradients (6 atoms, 4,500 k-points, spin-polarised): 77 s on 16 vCPUs (Intel Xeon).", "Our DFT code, r²SCAN single point with electric field gradients on a coarser k-mesh as a check (6 atoms, 2,312 k-points, spin-polarised): 2.3 min on 4 vCPUs (Intel Xeon).", "Our DFT code, r²SCAN single point (6 atoms, 1,296 k-points, spin-polarised): 58 s on 4 vCPUs (AMD EPYC).", "Together these used 34 vCPU-minutes."]}}